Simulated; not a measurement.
{"formula": "Ag2SnSiS4", "space_group": "Pmn2_1", "property": "Raman spectrum", "method": {"name": "harmonic modes at Γ, from force constants, Born charges and Raman tensors by perturbation theory in r²SCAN, with Placzek's formula for a powder's areas at 532 nm and 300 K, off resonance", "program": "The DFT code, with our own scripts for the modes, their symmetries and their areas", "known_error": "In our tests on 40 insulators, half of 110 measured Raman lines were met within 1.4%, and nine in ten within 7%; the line of largest area was the one that is measured strongest in 8 of 10 crystals (whose spectra we took from memory), and no efficiency was set against a measured one."}, "notes": ["Strongest means of largest area. Widths aren't calculated, and a narrow line may stand taller.", "Only a few kinds of bond are examined in naming a mode's motion, so it may also stretch others.", "Stability away from Γ wasn't calculated.", "The values leave out spin–orbit coupling.", "The remaining notes are on the crystal's structure and ground state.", "r²SCAN puts Cu's and Ag's filled d levels too high, so such a compound's gap is typically 0.6 to 1.1 eV too narrow, and can close."], "caution": "Some of these results are doubtful; see the notes after them.", "structure": {"cell": {"a": 9.064, "b": 6.502, "c": 6.184}, "sites": [["Ag", "4b", 0.2521, 0.2034, 0], ["Sn", "2a", 0, 0.2665, 0.4628], ["Si", "2a", 0, 0.6645, 1.0016], ["S", "2a", 0, 0.3521, 0.8879], ["S", "2a", 0, 0.6562, 0.3525], ["S", "4b", 0.1954, 0.8149, 0.9045]], "relaxed_in": "r²SCAN", "starting_structure": "a calculated one from the Alexandria database"}, "values": {"lines_allowed_by_symmetry": 45, "strongest_line_cm-1": 389, "strongest_line_percent_of_area": 14, "strongest_line_efficiency_1e-9_per_cm_per_sr": 1100, "total_efficiency_1e-9_per_cm_per_sr": 7700, "lines": [{"frequency_cm-1": 34, "symmetry": "A2", "area_percent_of_strongest": null, "kinetic_energy_and_motion": "Ag 86%"}, {"frequency_cm-1": 40, "symmetry": "A1", "area_percent_of_strongest": null, "kinetic_energy_and_motion": "Ag 79%"}, {"frequency_cm-1": 45, "symmetry": "B1", "area_percent_of_strongest": null, "kinetic_energy_and_motion": "Ag 90%"}, {"frequency_cm-1": 46, "symmetry": "A2", "area_percent_of_strongest": null, "kinetic_energy_and_motion": "Ag 79%"}, {"frequency_cm-1": 47, "symmetry": "B2", "area_percent_of_strongest": null, "kinetic_energy_and_motion": "Ag 47%, Sn 35%"}, {"frequency_cm-1": 49, "symmetry": "A1", "area_percent_of_strongest": null, "kinetic_energy_and_motion": "Sn 53%, Ag 29%, S 16%"}, {"frequency_cm-1": 51, "symmetry": "B1", "area_percent_of_strongest": 2, "kinetic_energy_and_motion": "Ag 52%, Sn 30%, S 17%"}, {"frequency_cm-1": 53, "symmetry": "A2", "area_percent_of_strongest": 16, "kinetic_energy_and_motion": "Ag 59%, Sn 24%, S 16%"}, {"frequency_cm-1": 56, "symmetry": "B2", "area_percent_of_strongest": "<1", "kinetic_energy_and_motion": "Ag 70%, Sn 15%"}, {"frequency_cm-1": 62, "symmetry": "B1", "area_percent_of_strongest": "<1", "kinetic_energy_and_motion": "Ag 86%"}, {"frequency_cm-1": 65, "symmetry": "B2", "area_percent_of_strongest": 1, "kinetic_energy_and_motion": "Sn 66%, Ag 26%"}, {"frequency_cm-1": 67, "symmetry": "A2", "area_percent_of_strongest": 47, "kinetic_energy_and_motion": "Ag 50%, Sn 41%"}, {"frequency_cm-1": 70, "symmetry": "A1", "area_percent_of_strongest": 16, "kinetic_energy_and_motion": "Sn 50%, Ag 38%"}, {"frequency_cm-1": 83, "symmetry": "A1", "area_percent_of_strongest": 15, "kinetic_energy_and_motion": "Ag 68%, Sn 27%"}, {"frequency_cm-1": 90, "symmetry": "B2", "area_percent_of_strongest": 6, "kinetic_energy_and_motion": "Ag 75%, Sn 15%"}, {"frequency_cm-1": 102, "symmetry": "A2", "area_percent_of_strongest": 49, "kinetic_energy_and_motion": "S 66%, Sn 24%; stretches Sn–S"}, {"frequency_cm-1": 104, "symmetry": "B1", "area_percent_of_strongest": 18, "kinetic_energy_and_motion": "S 61%, Sn 31%; stretches Sn–S"}, {"frequency_cm-1": 123, "symmetry": "B2", "area_percent_of_strongest": 12, "kinetic_energy_and_motion": "S 54%, Ag 19%, Sn 16%; stretches Ag–S"}, {"frequency_cm-1": 133, "symmetry": "A1", "area_percent_of_strongest": 49, "kinetic_energy_and_motion": "S 64%, Ag 17%, Si 16%; shifts SiS₄ groups"}, {"frequency_cm-1": 143, "symmetry": "A1", "area_percent_of_strongest": 18, "kinetic_energy_and_motion": "S 52%, Ag 19%, Si 16%; shifts SiS₄ groups"}, {"frequency_cm-1": 163, "symmetry": "B2", "area_percent_of_strongest": 5, "kinetic_energy_and_motion": "S 59%, Si 20%; shifts SiS₄ groups"}, {"frequency_cm-1": 170, "symmetry": "A2", "area_percent_of_strongest": 3, "kinetic_energy_and_motion": "S 85%; turns SiS₄ groups"}, {"frequency_cm-1": 184, "symmetry": "B1", "area_percent_of_strongest": 11, "kinetic_energy_and_motion": "S 76%; stretches Ag–S"}, {"frequency_cm-1": 200, "symmetry": "A1", "area_percent_of_strongest": 71, "kinetic_energy_and_motion": "S 94%; stretches Sn–S"}, {"frequency_cm-1": 207, "symmetry": "A2", "area_percent_of_strongest": 9, "kinetic_energy_and_motion": "S 85%; turns SiS₄ groups"}, {"frequency_cm-1": 208, "symmetry": "B1", "area_percent_of_strongest": 1, "kinetic_energy_and_motion": "S 99%; turns SiS₄ groups"}, {"frequency_cm-1": 209, "symmetry": "B2", "area_percent_of_strongest": 3, "kinetic_energy_and_motion": "S 87%; stretches Sn–S"}, {"frequency_cm-1": 222, "symmetry": "B2", "area_percent_of_strongest": "<1", "kinetic_energy_and_motion": "S 83%; bends SiS₄ groups"}, {"frequency_cm-1": 226, "symmetry": "A1", "area_percent_of_strongest": 75, "kinetic_energy_and_motion": "S 79%; stretches Sn–S"}, {"frequency_cm-1": 226, "symmetry": "A2", "area_percent_of_strongest": 15, "kinetic_energy_and_motion": "S 95%; bends SiS₄ groups"}, {"frequency_cm-1": 246, "symmetry": "B1", "area_percent_of_strongest": 2, "kinetic_energy_and_motion": "S 94%; bends SiS₄ groups"}, {"frequency_cm-1": 252, "symmetry": "B1", "area_percent_of_strongest": 6, "kinetic_energy_and_motion": "S 84%; bends SiS₄ groups"}, {"frequency_cm-1": 258, "symmetry": "A1", "area_percent_of_strongest": 21, "kinetic_energy_and_motion": "S 81%, Si 16%; bends SiS₄ groups"}, {"frequency_cm-1": 262, "symmetry": "B2", "area_percent_of_strongest": 3, "kinetic_energy_and_motion": "S 87%; bends SiS₄ groups"}, {"frequency_cm-1": 270, "symmetry": "A2", "area_percent_of_strongest": "<1", "kinetic_energy_and_motion": "S 89%; bends SiS₄ groups"}, {"frequency_cm-1": 277, "symmetry": "B2", "area_percent_of_strongest": 7, "kinetic_energy_and_motion": "S 88%; bends SiS₄ groups"}, {"frequency_cm-1": 277, "symmetry": "A1", "area_percent_of_strongest": 20, "kinetic_energy_and_motion": "S 87%; bends SiS₄ groups"}, {"frequency_cm-1": 389, "symmetry": "B2", "area_percent_of_strongest": 11, "kinetic_energy_and_motion": "S 98%; stretches Si–S symmetrically"}, {"frequency_cm-1": 389, "symmetry": "A1", "area_percent_of_strongest": 100, "kinetic_energy_and_motion": "S 97%; stretches Si–S symmetrically"}, {"frequency_cm-1": 465, "symmetry": "A1", "area_percent_of_strongest": 9, "kinetic_energy_and_motion": "Si 58%, S 42%; stretches Si–S antisymmetrically"}, {"frequency_cm-1": 474, "symmetry": "B2", "area_percent_of_strongest": 1, "kinetic_energy_and_motion": "Si 61%, S 39%; stretches Si–S antisymmetrically"}, {"frequency_cm-1": 496, "symmetry": "A1", "area_percent_of_strongest": 63, "kinetic_energy_and_motion": "Si 61%, S 39%; stretches Si–S antisymmetrically"}, {"frequency_cm-1": 504, "symmetry": "B1", "area_percent_of_strongest": 4, "kinetic_energy_and_motion": "Si 66%, S 34%; stretches Si–S antisymmetrically"}, {"frequency_cm-1": 513, "symmetry": "B2", "area_percent_of_strongest": 2, "kinetic_energy_and_motion": "Si 63%, S 37%; stretches Si–S antisymmetrically"}, {"frequency_cm-1": 523, "symmetry": "A2", "area_percent_of_strongest": 9, "kinetic_energy_and_motion": "Si 66%, S 34%; stretches Si–S antisymmetrically"}], "optical_modes_by_where_symmetry_allows_them": {"Raman": "10A2", "Raman and infrared": "13A1 + 9B1 + 13B2"}, "mean_electronic_permittivity": 7.19}, "ground_state": {"method": "r²SCAN", "program": "dft", "energy_above_hull_meV_per_atom": 11, "magnetic_order": "none"}, "notes_on_the_results": {"notes": ["Its lines under 50 cm⁻¹ aren't counted among the strongest, in the shares or in the efficiencies. They lie close to the laser's own line, and their areas go nearly as the inverse square of an unsure frequency. As calculated, and in percent of the strongest line above 50 cm⁻¹, those areas are 1 at 34, 9 at 40, under 1 at 45, 15 at 46, 4 at 47 and 44 at 49 cm⁻¹.", "The line at 226 cm⁻¹ is 75% as strong as the strongest, so the calculation's error could make them change places.", "In the vibration at 389 cm⁻¹, with the largest move of an atom taken as 0.1 Å, the first-order changes of length include +0.06 to +0.13 Å for Si–S (2.11 to 2.17 Å long, and changing most at 2.17), −0.05 to −0.02 Å for Ag–S (2.55 to 2.64 Å long, and changing most at 2.64) and −0.05 to −0.03 Å for Sn–S (2.62 to 2.83 Å long, and changing most at 2.83).", "For the three strongest lines above 50 cm⁻¹, the sites with at least 15% of the kinetic energy are: S3 (41%), S2 (30%) and S1 (26%) in the A1 line at 389 cm⁻¹; S3 (42%) and S2 (31%) in the A1 line at 226 cm⁻¹; S1 (44%) and S3 (43%) in the A1 line at 200 cm⁻¹. An element's sites are numbered in the structure's order.", "With a least direct gap of only 2.07 eV in r²SCAN, the Raman strengths are rough, and in our test a gap of 1.2 eV gave ZnO the wrong strongest line. They grow fast as a gap narrows, so any error in the gap shows in them, and a laser of 2.33 eV that is near the real gap, or above it, gives other strengths, by resonance.", "Polar modes are given at their transverse frequencies, with only the Raman area that is scattered within about 15 cm⁻¹ of those. Their longitudinal and oblique waves scatter at other frequencies, up to 547 cm⁻¹, and are left out of the lines, the total and the shares."]}, "run_times": {"this_property": ["r²SCAN DFPT Γ-point phonons, permittivity and Born charges with their ground state (16 atoms, 54 k-points, 180-point k-mesh for the density and further k-points of its own for the field's response): 1.7 min on 16 vCPUs (AMD EPYC).", "r²SCAN DFPT Raman tensors and χ⁽²⁾ with their ground state (16 atoms, 48 k-points, 245-point k-mesh for the density and further k-points of its own for the field's response): 9.4 min on 16 vCPUs (AMD EPYC).", "Together these used 3.0 vCPU-hours."]}}